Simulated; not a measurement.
{"formula": "VNi4Zn", "space_group": "C2/m", "property": "magnetic ground state among collinear orders", "method": {"name": "r²SCAN", "program": "dft", "known_error": "On metals of V to Ni other than oxides and halides in our tests, it told rightly whether a magnet has a net moment or is an antiferromagnet in 82 of 96, made strong magnets' net moments 14% too large on average, and gave moments to 13 of 22 that have no magnetic order. Its competing phases and elements may have used any of our builds. Put on one zero, their energies agreed within 0.13 meV per atom in nine of ten, but about one magnetic run in fifty ended in another state."}, "structure": {"cell": {"a": 8.379, "b": 2.513, "c": 7.005, "beta": 114.87}, "sites": [["V", "2a", 0, 0, 0], ["Ni", "4i", 0.3287, 0, 0.1641], ["Ni", "4i", 0.3336, 0, 0.6668], ["Zn", "2c", 0, 0, 0.5]], "relaxed_in": "r²SCAN", "starting_structure": "a calculated one from the Alexandria database"}, "values": {"magnetic_order": "none", "kind_of_order_is_decided_in_this_method": true, "net_moment_μB_per_formula_unit": 0.0}, "ground_state": {"method": "r²SCAN", "program": "dft", "energy_above_hull_meV_per_atom": 91}, "notes_on_the_results": {"notes": ["No lower state came from starting with parallel or opposed spins."]}}